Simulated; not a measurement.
{"property": "migration barrier of a dopant or an impurity", "host": "InGaAs2", "host_structure": "ordered zinc-blende", "guest": "Ag", "defect": "interstitial Ag", "charge": 1, "unpaired_electrons": 0, "choice_of_charge": "A rough first look in r²SCAN tried the charges +2, +1 and 0, and set aside +2 and 0, for which it had no lowest form that held its carriers. This one was taken as the only one left. It needn't be the stable one at a given Fermi level.", "definition": "The highest point of the lowest path that was found on which the guest can travel without end in at least one direction, counted from the defect's lowest form (a form is a relaxed local minimum), at a fixed charge and spin. As for diffusion in equilibrium, the path needn't pass through that form, though a guest that starts there has to get out of it first. The guest may take a host atom's site while that atom stays beside it (within 3.3 Å for the lowest form, unless the path has a lower one, and about 4.7 Å on the way, or 0.3 Å more in the larger cell). It leaves out the energy to form the defect, and any trapping at others.", "method": "Plane-wave PAW DFT in our DFT code, on the host's r²SCAN lattice, with the supercell fixed and all atoms free. Forms were relaxed from many starts and joined by climbing-image elastic bands, in r²SCAN at 420 eV, in 64 sites with 2×2×2 k-points. The search then went on from its low forms and hops in 144 sites with one mean-value k-point. In all it took 81 relaxations and 25 bands in r²SCAN. r²SCAN's barrier is from single points on the deciding structures, at 520 eV with 2×2×2 k-points. HSE06's adds to each of those the change from r²SCAN to HSE06 in the 64-site cell, where both relaxed the forms and the bands. HSE06 had no search of its own. The barrier has no spin polarisation. Single points at 420 eV, with the searches' k-points, then tested the lowest form and the highest saddle against r²SCAN's triplet and, if that lay under 2.5 eV above, against a start with opposite spins. Warnings about magnetism can come from those. A charged cell has a uniform background, and no correction, which would nearly cancel in a barrier. There is no zero-point, thermal, spin–orbit or added dispersion term.", "known_errors": "Against measured barriers of interstitials, r²SCAN missed 13 in covalent semiconductors, mostly silicon, by 0.11 eV on average (at worst 0.75 too low); 5 of H, Li and He in TiO₂, SnO₂ and In₂O₃ by 0.42 eV on average (at worst 1.15 too low); and 10 loosely measured ones, most in nitrides, by 0.43 eV on average (at worst 1.15 too low). HSE06 did about as well. None was of a halogen or in HfO₂, ZrO₂ or Al₂O₃, and a measured barrier can include trapping or be along a harder direction. The search can miss a lower form or path. A second one, with other random starts and twice the effort, moved 3 of 97 barriers by over 0.1 eV. VASP, on the same structures, came within 0.02 eV of 18 r²SCAN barriers of closed-shell defects in hosts with a gap, on average, and 0.11 at worst.", "migration_barrier_eV": {"r2SCAN": 0.32, "HSE06": 0.37}, "r2SCAN_barrier_is_for_travel": "in all three dimensions, to within about 0.05 eV", "directions": {"about": "These are r²SCAN's as relaxed, and those by extent count from form A. Directions and planes are in the conventional cell, and stand for their equivalents, which together may span more dimensions than one path does. All but the lowest had a lighter search, and so are upper bounds.", "r2SCAN_barriers_by_extent_of_travel_eV": {"within the (0 0 1) plane": 0.32, "in all three dimensions": 0.33}}, "path": {"about": "Structures and energies here are r²SCAN's as relaxed, before the final single points, and energies count from form A. A letter stands for all of a form's copies by symmetry, and a hop may be taken either way. Up to five of the lowest forms are listed, with those on the path. Other atoms than those named may lie well off their sites.", "forms": {"A": {"r2SCAN_energy_eV": 0.0, "is": "Ag between the sites. Nearest to the guest are 4 As at 2.69 to 2.71 Å, 4 In at 3.00 to 3.03 Å and 2 Ga at 3.02 to 3.04 Å."}, "B": {"r2SCAN_energy_eV": 0.18, "is": "Ag between the sites. Nearest to the guest are 4 As at 2.62 Å, 4 Ga at 3.00 to 3.01 Å and 2 In at 3.02 Å."}, "C": {"r2SCAN_energy_eV": 0.18, "is": "Ag between the sites. Nearest to the guest are 2 Ga at 2.66 to 2.67 Å, 2 In at 2.77 to 2.78 Å and 6 As at 2.85 to 3.15 Å."}}, "hops": [{"hop": 1, "between": ["A", "C"], "largest_moves": "Ag by 2.6 Å", "r2SCAN_energies_along_it_eV": [0.0, 0.11, 0.26, 0.32, 0.27, 0.18], "is_the_highest": true}], "a_sequence_of_hops_that_repeats": [1, 1], "at_the_highest_saddle": "Nearest to the guest are 1 Ga at 2.59 Å, 3 As at 2.62 to 2.67 Å and 2 In at 2.69 Å."}, "r2SCAN_as_relaxed_by_sites_in_the_supercell_eV": {"64": 0.32, "144": 0.32, "64, for the larger cell's form and saddle": 0.32}, "structures": {"about": "The cells are the host's r²SCAN ones. The atoms are those within 4.5 Å of the guest, in Å from it, as r²SCAN relaxed them. The saddle needn't lie beside the lowest form.", "space_group": "P-4m2 (115)", "conventional_cell_ang": [[4.153, 0.0, 0.0], [0.0, 4.153, 0.0], [0.0, 0.0, 5.924]], "supercell_ang": [[12.458, 0.0, 11.847], [0.0, 12.458, 11.847], [0.0, -12.458, 11.847]], "lowest_form": ["Ag 0.00 0.00 0.00", "As -0.02 2.14 -1.64", "As -0.01 -2.14 -1.64", "As 2.13 0.01 1.67", "As -2.15 0.00 1.66", "In 2.11 -2.12 0.02", "In 2.11 2.14 0.01", "Ga -0.01 -0.01 -3.02", "In -2.14 -2.13 0.01", "In -2.14 2.14 0.01", "Ga -0.01 0.00 3.04"], "highest_saddle": ["Ag 0.00 0.00 0.00", "Ga 0.00 1.34 2.22", "As -2.18 1.27 0.72", "As 2.18 1.27 0.72", "As 0.00 -0.88 -2.53", "In -2.32 -0.92 -1.00", "In 2.33 -0.92 -1.00", "Ga 0.00 -2.88 2.03", "As 0.00 -0.82 3.45", "As -2.10 -2.92 0.68", "As 2.11 -2.93 0.68", "In -2.09 3.32 -0.92", "In 2.09 3.32 -0.92", "Ga 0.00 1.22 -3.86", "As 0.00 3.29 -2.50"]}, "warnings_in_any_run_including_those_set_aside": {"cutoff_below_recommended": "The cutoff of 420 eV is below the recommended 500 eV.", "lost_moment": "An atom or the cell lost its initial magnetic moment.", "neb_end_point": "The first end point is at least 0.168 eV higher than another geometry on the same side of the energy maximum, so the barrier from this end point is underestimated.", "no_starting_moments": "The calculation may have missed a lower-energy magnetic state."}, "run_times": ["a first look at one charge, with several r²SCAN relaxations side by side, in our DFT code (65 atoms): 1,074 s on 16 vCPUs (AMD EPYC).", "a stretch of the search, which is many r²SCAN relaxations and elastic bands, in our DFT code, 4 runs (65 to 145 atoms): 1,533 to 6,249 s each on 16 vCPUs (AMD EPYC).", "r²SCAN single point, in our DFT code, 2 runs (65 atoms): 85 to 87 s each on 16 vCPUs (AMD EPYC).", "r²SCAN single point, at the higher cutoff and on the finer mesh, in our DFT code, 4 runs (145 atoms): 280 to 333 s each on 16 vCPUs (AMD EPYC).", "relaxations in r²SCAN and then in HSE06, in our DFT code, 2 runs (65 atoms): 370 to 436 s each on 16 vCPUs (AMD EPYC).", "elastic bands in r²SCAN and then in HSE06, with their ends' relaxations, in our DFT code, 2 runs (65 atoms): 1,448 to 1,456 s each on 16 vCPUs (AMD EPYC).", "HSE06 single point, in our DFT code (65 atoms): 372 s on 16 vCPUs (AMD EPYC).", "r²SCAN single points that test a closed shell against spin-polarised states, in our DFT code (145 atoms): 636 s on 16 vCPUs (AMD EPYC).", "r²SCAN and HSE06 single points that test a closed shell against spin-polarised states, in our DFT code, 2 runs (65 atoms): 2,108 to 2,259 s each on 16 vCPUs (AMD EPYC)."]}